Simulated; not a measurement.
{"film": "amorphous In–Ga–Zn oxide (In:Ga:Zn = 1:3:2)", "defect": "one added H", "method": "Plane-wave PAW DFT in VASP 6.6.1, with the potentials In_d, Ga_d_GW, Zn, O and H, at 450 eV, in a periodic amorphous cell of about 72 metal atoms, made self-consistent at the one k-point (¼, ¼, ¼). Each run begins with a rough one in PBEsol, which in a charged cell gives a BRMIX warning, as it starts from neutral atoms. Every run is a single point at a structure that r²SCAN relaxed in our DFT code, in a cell that a learned potential had quenched. A defect's structure is a minimum from a search about one site. It needn't be the lowest there, nor its charge the stable one. The cell has one defect for about 100 O, and a uniform background cancels any charge. Its O are matched to the perfect film's by the least movement, which also names any vacant site, and a distance from the defect is from the nearest of that site and its H. r²SCAN and LAK are meta-GGAs, and HSE06 is a screened hybrid. A shift is a core electron's binding energy, as XPS sees it, less its element's mean in the perfect cell. An initial-state shift has no hole, and is that of the depth of r²SCAN's 1s level, for the metals too. A shift with the hole comes from the cost in total energy of taking an electron from one atom's O 1s, In 3d, Ga 2p or Zn 2p shell and out of the cell, while the valence electrons relax, without spin, and the atoms and the other core electrons are held. That cost less the 1s level's depth is set against its mean over eight O, or two atoms of that metal, drawn at random from the perfect cell, and the difference is added to the initial-state shift. A defect's cell is aligned with the perfect one on the levels of the half of the atoms that lie furthest from the defect. The atoms described are any hydroxyl's O, the nearest metal to any H on metal and, where electrons are trapped, the nearby metal or pair of metals whose spheres gain most s electrons in r²SCAN. Beside an H, those must also match the metals that hold the electrons in our DFT code. If that leaves no O or no metal, the most changed one is added, which is that within 4 Å whose 1s level the defect moves most, up or down. In, Ga and Zn count as bonded to O within 2.65, 2.35 and 2.5 Å, and to H within 2.45, 2.2 and 2.25, and H to O within 1.3.", "film's_making": "The film is modelled by 8 cubic, periodic and stoichiometric cells of 168 atoms, with no surface and no hydrogen of their own. A learned potential cooled each from a melt, at 10 K/ps from 1,900 to 700 K, at no pressure. r²SCAN relaxed the cells to zero pressure, though a cube keeps a shear stress of about 1 GPa, and aged them: it put a vacancy (neutral, and +2) or a proton at each O, or a hydride beside each metal atom, relaxed, undid that and relaxed again, and kept any form that was over 0.04 eV lower with no O–O or metal–metal bond. A wider search can still find lower ones. A sputtered or ALD film isn't made so, and its structure may differ.", "known_errors": "An initial-state shift can have the wrong sign beside a defect: in our first 450 or so defects, r²SCAN's hole added 0.4 to 1.0 eV at a hydroxyl, and took 0.3 to 1.0 eV from a metal with trapped electrons, 0.2 ± 0.1 from a hydride's metal and 0.1 ± 0.2 from an O beside a vacancy. Beside a charged defect that was alone, with no free carriers, the shifts would be roughly 0.2 eV higher for each positive charge and lower for each negative one, which can be 100% of them, and that isn't added. The few drawn atoms leave the zero of the shifts with a hole unsure by about 0.04 eV, or 8% of a shift of 0.5 eV. In five defects' cells, a cutoff of 600 eV or four k-points moved r²SCAN's shifts by at most 0.01 eV, or 2% of their mean size. Between gases, such shifts were within about 5% of those of PySCF with all electrons, though each metal had only two or three gases. No larger cell was tried, and no second code has repeated a film.", "lab_check": "Against hydroxyls' measured O 1s shifts in eight crystalline hydroxides and oxyhydroxides, r²SCAN's were 14% (0.16 eV) off on average, mostly too small, which passes our bar of 25%. LAK's and HSE06's were 12% off. In amorphous InGaZnO₄, ZnGa₂O₄ and ZnAl₂O₄, seven separations of O 1s from a metal's line, less the same in that metal's own oxide, were 92% (0.23 eV) off in r²SCAN, which misses that bar, though the sources themselves scatter by 0.1 to 0.3 eV. The shifts of metal–metal bonds in GaSe and InSe had the right sign and were 33% too small, but are too few for a test. No shift at a vacancy or a hydride was checked.", "series": "XPS shifts: added H atoms in amorphous In–Ga–Zn oxide (In:Ga:Zn = 1:3:2)", "cell": {"name": "cell 1, site 112", "atoms_with_no_defect": "In12 Ga36 Zn24 O96", "side_Å": 12.82, "film's_density_g/cm³": 5.48}, "charge": "−1", "hydrogen_is": "H on metal", "atoms_within_4_Å_of_the_defect_or_described_below,_by_their_numbers_in_this_cell,_xyz_in_Å": "H 168: 0.00 0.00 0.00; Ga 26: -1.39 -0.51 0.43; O 151: 0.69 1.89 1.39; In 1: 2.13 -1.18 0.65; Zn 59: 1.61 1.89 -0.42; O 106: 2.36 0.13 -0.90; O 95: 0.56 -2.47 0.28; O 73: -2.29 1.06 0.95; O 147: -2.36 -0.90 -1.10; Ga 38: -1.09 2.25 1.60; O 112: -1.70 -1.68 1.81; Zn 58: 2.16 -0.88 -2.53; O 141: 0.54 2.89 -1.80; O 83: 2.18 -0.59 2.61; Zn 64: -2.68 0.77 -2.14; O 90: 0.59 -1.96 -2.86; Zn 62: 1.47 1.25 3.05; Zn 68: -0.23 -3.04 1.99; In 0: 0.64 -3.52 -1.51; Ga 44: -2.45 -2.48 -1.93", "about_this_form": ["The perfect film here is a lower form of the cell, to which the search for this defect led, though the drawn atoms are the first form's.", "This form came from a search for H on metal, which usually isn't the lowest at this charge: in r²SCAN a hydroxyl beside a metal–metal bond is often lower."], "atoms": [{"line": "O 1s of atom 95", "is": "the most changed O within 4 Å", "neighbours_(and_how_many_O_each_metal_has)": "Zn at 1.97 Å (4 O), In at 2.06 Å (4 O), In at 2.08 Å (5 O)", "from_the_defect_Å": 2.55, "in_the_perfect_film": "Ga at 1.95 Å (4 O), In at 2.14 Å (4 O), Zn at 2.20 Å (4 O), In at 2.30 Å (5 O)", "moved_from_there_Å": 0.63, "initial-state_shift_in_r²SCAN_eV": -0.76, "of_which_the_change_from_the_perfect_film_eV": -1.14, "shift_with_the_hole_eV": {"r²SCAN": -0.95, "LAK": -0.98, "HSE06": -0.97}}, {"line": "Ga 2p of atom 26", "is": "the nearest metal to an H on metal", "neighbours": "O at 1.84, 1.85 and 1.88 Å; H at 1.54 Å; nearest metal Ga at 3.02 Å", "from_the_defect_Å": 1.54, "in_the_perfect_film": "O at 1.82, 1.82, 1.84 and 1.95 Å; nearest metal Zn at 2.97 Å", "moved_from_there_Å": 0.33, "initial-state_shift_in_r²SCAN_eV": -0.61, "of_which_the_change_from_the_perfect_film_eV": -0.61, "shift_with_the_hole_eV": {"r²SCAN": -0.72, "LAK": -0.74, "HSE06": -0.78}}], "other_atoms_within_4_Å": {"columns": "the atom (and its neighbours), its distance from the defect in Å, its initial-state shift in r²SCAN, and the change in that from the perfect film, in eV", "rows": ["O 151 (GaZn2) 2.44 -0.35 -0.24", "In 1 (4 O) 2.52 -0.42 -0.34", "Zn 59 (4 O) 2.52 -0.21 -0.04", "O 106 (InZn2) 2.52 -0.59 -0.14", "O 73 (Ga2Zn) 2.69 -0.45 -0.23", "O 147 (Ga2Zn) 2.76 -0.13 -0.22", "Ga 38 (4 O) 2.97 -0.06 -0.14", "O 112 (Ga2Zn) 3.00 -0.24 -0.08", "Zn 58 (4 O) 3.44 -0.56 0.03", "O 141 (InGaZn) 3.45 0.07 -0.06", "O 83 (In2Zn2) 3.45 -0.36 -0.06", "Zn 64 (4 O) 3.51 -0.23 0.00", "O 90 (InGaZn) 3.51 -0.98 -0.19", "Zn 62 (4 O) 3.61 -0.13 -0.02", "Zn 68 (4 O) 3.64 -0.41 -0.60", "In 0 (5 O) 3.88 -0.35 -0.54", "Ga 44 (4 O) 3.98 0.00 0.00"]}, "initial-state_shifts_in_r²SCAN_of_the_cell's_96_O": {"mean_change_from_the_perfect_film_of_the_9_within_4_Å_eV": -0.26, "greatest_eV": {"here": 0.82, "at_the_same_sites_in_the_perfect_film": 0.83}, "number_over_+0.8_eV": {"here": 2, "at_the_same_sites_in_the_perfect_film": 3}}, "rough_addition_to_the_shifts_beside_the_defect_if_it_were_alone,_with_no_background_or_free_carriers,_as_a_point_charge_in_the_film's_calculated_static_permittivity_eV": -0.23, "mean_seconds_for_one_hole_on_16_vCPUs,_with_the_last_two_starting_from_r²SCAN's_orbitals": {"the start in PBEsol": 259, "r²SCAN": 410, "LAK": 402, "HSE06": 2611}, "run_times": ["r²SCAN ground state, with core levels and field gradients, in VASP, 2 runs (168 to 169 atoms): 675 to 760 s each on 16 vCPUs (AMD EPYC, Intel Xeon).", "single points with a core hole in r²SCAN, then LAK, then HSE06, in VASP, 2 runs (169 atoms): 3,576 to 3,792 s each on 16 vCPUs (AMD EPYC, Intel Xeon).", "LAK ground state, with core levels and field gradients, in VASP (169 atoms): 752 s on 16 vCPUs (AMD EPYC).", "HSE06 ground state, with core levels and field gradients, in VASP (169 atoms): 3,445 s on 16 vCPUs (AMD EPYC)."]}